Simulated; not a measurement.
{"formula": "LaRu2Sn2B", "space_group": "P4/mmm", "property": "electric field gradients and quadrupole couplings", "method": {"name": "r²SCAN", "program": "dft", "known_error": "In our tests on 74 crystals, 83 quadrupole couplings of various elements lay typically 10% from the measured ones, and within 25% four times in five, though small ones can be far off."}, "notes": ["The gradients are for atoms at rest. Vzz is the tensor's principal value of largest size. A coupling is the size of eQVzz/h, for the isotope's tabulated quadrupole moment Q (Stone, IAEA, INDC(NDS)-0833, 2021).", "Spin–orbit coupling is left out, which can move the gradients at and beside Sn. In our tests it moved some heavy elements' by next to nothing, and Bi's in Bi₂Se₃ by over half."], "caution": "Some of these results are doubtful; see the notes after them.", "values": {"sites": {"La": {"Vzz_1e21_V_per_m2": -1.1, "asymmetry": 0.0, "isotope": "139La", "quadrupole_coupling_size_MHz": 5.5, "highest_NQR_line_MHz": 1.18}, "Ru": {"Vzz_1e21_V_per_m2": 3.59, "asymmetry": 0.14, "isotope": "101Ru", "quadrupole_coupling_size_MHz": 40.0, "highest_NQR_line_MHz": 11.9}, "Sn": {"Vzz_1e21_V_per_m2": 8.16, "asymmetry": 0.0}, "B": {"Vzz_1e21_V_per_m2": 1.85, "asymmetry": 0.0, "Vzz_axis": "along c", "isotope": "11B", "quadrupole_coupling_size_MHz": 1.82, "highest_NQR_line_MHz": 0.909}}}, "structure": {"cell": {"a": 4.288, "c": 6.121}, "sites": [["La", "1a", 0, 0, 0], ["Ru", "2e", 0, 0.5, 0.5], ["Sn", "2h", 0.5, 0.5, 0.2324], ["B", "1b", 0, 0, 0.5]], "relaxed_in": "r²SCAN", "starting_structure": "a calculated one from the Alexandria database"}, "ground_state": {"method": "r²SCAN", "program": "dft", "energy_above_hull_meV_per_atom": 54, "magnetic_order": "none"}, "notes_on_the_results": {"notes": ["By Löwdin's projections, B's p orbital along the axis of Vzz holds 0.61 electrons, and the two across it 0.86 each on average. These counts move charge from anions to cations, so they compare only between sites with like neighbours, and to about 0.03 electron. In our tests such counts followed large changes of a gradient, but not always those of about 10%.", "At La, Ru and Sn, a coarser mesh of k-points may change the gradient by up to a quarter, or by 0.04 × 10²¹ V/m² where it is small."]}, "run_times": {"this_property": ["r²SCAN single point with electric field gradients (6 atoms, 3,528 k-points): 11 s on 16 vCPUs (Intel Xeon).", "r²SCAN single point with electric field gradients (6 atoms, 1,694 k-points): 29 s on 4 vCPUs (Intel Xeon).", "r²SCAN single point (6 atoms, 768 k-points): 15 s on 4 vCPUs (Intel Xeon).", "Together these used 5.9 vCPU-minutes."]}}